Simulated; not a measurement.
{"formula": "CsGeBr3", "space_group": "R3m", "property": "spin–orbit splittings at the band edges", "method": {"name": "r²SCAN with spin–orbit coupling", "program": "dft", "known_error": "In our tests on 11 semiconductors with no atom heavier than tellurium, r²SCAN's split-off energies were typically 5% under the measured ones (in Carrier and Wei, arXiv:cond-mat/0403409), while its gaps are usually too narrow, and its spin splittings have had only one test against measurement (Sakano et al., arXiv:1205.3005)."}, "notes": ["The bands, and so the gap, were made self-consistent with spin–orbit coupling, with no atom moved.", "Coordinates of k are in the reciprocal axes of the conventional cell.", "The remaining notes are on the crystal's structure and ground state.", "The gap of a halide in r²SCAN+rVV10 is typically 25 to 35% too narrow, by our tests."], "values": {"r²SCAN_gap_without_the_coupling_eV": 1.22, "r²SCAN_gap_with_the_coupling_eV": 1.17, "valence_top_at": "zone-boundary point k = (0, 0, 1.5)", "conduction_bottom_at": "zone-boundary point k = (0, 0, 1.5)", "valence_spin_splitting_meV": 9, "valence_spin_splitting_coefficient_α_eV_Å": 0.4, "conduction_split_off_energy_eV": 0.15, "conduction_spin_splitting_meV": 0, "conduction_spin_splitting_coefficient_α_eV_Å": 0.08}, "structure": {"cell": {"a": 7.827, "c": 9.849}, "sites": [["Cs", "3a", 0, 0, 0], ["Ge", "3a", 0, 0, 0.4767], ["Br", "9b", 0.1606, 0.8394, 0.3423]], "relaxed_in": "r²SCAN+rVV10", "starting_structure": "a calculated one from the Materials Project"}, "ground_state": {"method": "r²SCAN+rVV10", "program": "dft", "energy_above_hull_meV_per_atom": 0, "magnetic_order": "none"}, "notes_on_the_results": {"notes": ["Without the coupling, the conduction edge at the zone-boundary point k = (0, 0, 1.5) has three levels within 130 meV. With it, the second pair of levels there lies 159 meV higher than the first, and the third 222 meV higher. That fits one threefold level which the crystal field has split, with a split-off energy of 149 meV, though the levels' orbitals weren't examined.", "Without the coupling, the valence edge isn't a threefold level that lies clear of the other bands, so it gets no split-off energy.", "Spins at the valence edge: the band's two branches lie 9.1 meV apart. The edge lies 0.012 Å⁻¹ from the zone-boundary point k = (0, 0, 1.5), where time reversal makes them meet, and under 1 meV higher than the band there. Near that point they part by 2αk, with a linear coefficient α of 0.40 eV Å across [0 0 1] and next to nothing along it. The spins circle round the point at right angles to k, in Rashba's pattern. Their component along any one axis makes up at most 50% of their squared length, with each direction of k weighted by its splitting squared. By the same measure, Rashba's pattern makes up 100%.", "Spins at the conduction edge: the band's two branches lie within 1 meV of each other. Near the zone-boundary point k = (0, 0, 1.5) they part by 2αk, with a linear coefficient α of 0.08 eV Å across [0 0 1] and next to nothing along it. The spins circle round the point at right angles to k, in Rashba's pattern. Their component along any one axis makes up at most 50% of their squared length, with each direction of k weighted by its splitting squared. By the same measure, Rashba's pattern makes up 100%."]}, "run_times": {"this_property": ["r²SCAN single point, 2 runs (5 atoms): 3 s (54 k-points) and 6 s (256 k-points) on 4 vCPUs (AMD EPYC).", "r²SCAN single point with band energies, 2 runs (5 atoms, 54 k-points): 7 s (bands at 17 k-points) and 12 s (bands at 69 k-points) on 4 vCPUs (AMD EPYC).", "r²SCAN+SOC single point with band energies (5 atoms, 54 k-points, with a search for the band edges over many further k-points): 10 s on 16 vCPUs (AMD EPYC).", "Together these used 4.5 vCPU-minutes."]}}